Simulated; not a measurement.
{"formula": "RbCeCuSe3", "space_group": "Cmcm", "property": "Bader charges", "method": {"name": "r²SCAN+rVV10, with Bader's analysis of the density", "program": "our DFT code", "known_error": "In our tests on over 100 crystals, our DFT code's and VASP's mean charges of an element differed by 0.01 e in the median, and by about 0.3 e at most, in perchlorates, where our DFT code's match a calculation with all the electrons."}, "notes": ["A Bader charge is not an oxidation state: in a salt it's usually smaller, and in an alloy it also counts how the atoms share the space.", "Our own script averages the atoms' charges, and gives any maximum of the density on a bond between two like atoms of a non-metal or metalloid to those atoms.", "The remaining notes are on the crystal's structure and ground state.", "r²SCAN leaves the 4f electron of trivalent Ce at the Fermi level, which can make an insulator a metal. A partly filled 4f shell has several states in r²SCAN, and a calculation can end in one that is up to 0.1 eV per atom above the lowest.", "r²SCAN+rVV10 puts Cu's and Ag's filled d levels too high, so such a compound's gap is typically 0.6 to 1.1 eV too narrow, and can close."], "caution": "The crystal's structure or ground state is in some doubt; see the notes after the results.", "values": {"mean_charges_e": {"Rb": 0.81, "Ce": 1.82, "Cu": 0.35, "Se": -0.99}, "mean_basin_volumes_Å3": {"Rb": 27.5, "Ce": 19.1, "Cu": 14.8, "Se": 34.6}}, "structure": {"cell": {"a": 4.15, "b": 14.789, "c": 10.767}, "sites": [["Rb", "4c", 0, 0.2571, 0.25], ["Ce", "4a", 0, 0, 0], ["Cu", "4c", 0, 0.5346, 0.25], ["Se", "4c", 0, 0.9398, 0.25], ["Se", "8f", 0, 0.3752, 0.5626]], "relaxed_in": "r²SCAN+rVV10", "starting_structure": "a calculated one from the Alexandria database"}, "ground_state": {"method": "r²SCAN+rVV10", "program": "our DFT code", "energy_above_hull_meV_per_atom": 0, "magnetic_order": "none"}, "notes_on_the_results": {"notes": ["The remaining notes are on the crystal's structure and ground state.", "Its Ce comes out tetravalent, with no moment, which is doubtful in a compound without N, O, F or Cl: in our tests Ce was trivalent in all 30 such compounds that had a gap and a measured structure, though most of their formulas ask for that. So the real crystal, if it exists, may have moments on Ce, and then a narrower gap or none, whatever the method's usual error."]}, "run_times": {"this_property": ["Our DFT code, r²SCAN+rVV10 single point with Bader charges (12 atoms, 120 k-points): 63 s on 4 vCPUs (Intel Xeon)."]}}